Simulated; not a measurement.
{"formula": "Y2ZnS4", "space_group": "Pnma", "property": "point defect", "of": {"defect": "S vacancy", "site": ["S", "8d", 0.1679, 0.5158, 0.2463]}, "method": {"name": "r²SCAN supercell at one k-point, searched from several starting structures in PBEsol, corrected for its size, and set against HSE06's band edges", "program": "VASP 6.6.1, with our DFT code for the band edges and the permittivity, and pydefect 0.10.1 for the correction", "known_error": "Seven anion vacancies' levels were 0.6 eV from measured ones on average; formation energies were 0.5 eV off for Schottky and Frenkel pairs, nearly all in halides, and a like calculation of neutral oxygen vacancies was 0.8 eV off."}, "notes": ["The remaining notes are on the crystal's structure and ground state.", "The gap in r²SCAN is typically 20 to 30% too narrow, by our tests."], "caution": "Some of these results are doubtful; see the notes after them.", "structure": {"cell": {"a": 13.518, "b": 7.892, "c": 6.306}, "sites": [["Y", "4a", 0, 0, 0], ["Y", "4c", 0.2336, 0.25, 0.4947], ["Zn", "4c", 0.4081, 0.25, 0.912], ["S", "4c", 0.0687, 0.25, 0.7414], ["S", "4c", 0.4096, 0.25, 0.2738], ["S", "8d", 0.1679, 0.5158, 0.2463]], "relaxed_in": "r²SCAN", "starting_structure": "a calculated one from the Materials Project"}, "values": {"host_band_gap_eV": 3.38, "stable_charges": [2, 0], "further_charges_may_be_stable": true, "transition_levels": [{"charges": "+2/0", "above_valence_band_eV": 2.01, "below_conduction_band_eV": 1.37}], "formation_energy_with_fermi_level_at_valence_band_top_eV": {"+2": -1.89, "+1": 0.23, "0": 2.13}, "formation_energy_with_fermi_level_in_mid_gap_eV": 1.49, "growth_for_these_energies": {"favours_the_defect": "most", "chemical_potentials_from_elements_at_0_K_eV": {"S": -1.96}, "in_equilibrium_with": ["the phases into which the crystal would decompose, in its place", "elemental Zn", "solid ZnS from the Materials Project"]}, "opposite_growth": {"chemical_potentials_from_elements_at_0_K_eV": {"S": 0.0}, "in_equilibrium_with": ["the phases into which the crystal would decompose, in its place", "elemental S"], "adds_to_formation_energy_eV": 1.96}, "capture_of_a_carrier": {"charge_before": 0, "captures": "hole", "zero_phonon_line_eV": 1.9, "relaxation_energy_eV": 1.08, "mean_phonon_energy_meV": 21, "huang_rhys_factor": 51.0, "classical_barrier_to_nonradiative_capture_eV": 0.16, "emission_peak_if_radiative_eV": 0.82, "emission_width_at_300_K_eV": 0.57}}, "ground_state": {"method": "r²SCAN", "program": "our DFT code", "energy_above_hull_meV_per_atom": 17, "magnetic_order": "none"}, "notes_on_the_results": {"notes": ["Charges from +2 to 0 were calculated, in a supercell of 56 atoms whose images lie 10.1 Å apart. There, at one mean-value k-point, away from Γ, VASP relaxed eight defect structures with PBEsol, and then, with r²SCAN, the best at each charge that the defect held. A relaxation stops, often at its first step in the second functional, once it is predicted to gain under 4 meV more in the first or 8 meV in the second, and that gain is counted. One that runs out of steps may have up to 50 meV left. The size correction (after Kumagai and Oba) uses a static permittivity of 11.8 to 14.0 by axis. Of three sites it is on the one that is lowest at a charge of +2, by 0.18 and 0.66 eV in PBEsol. Its other charges were started only there, and on another site its levels may differ.", "Aligned by the mean electrostatic potential, HSE06's valence-band top lies 0.39 eV below r²SCAN's, and its conduction-band bottom 0.21 eV above r²SCAN's, whose gap is 2.78 eV with the supercell's settings. Unless it is said below, a deep level stays put while those edges move, so its depth changes by that edge's shift.", "The level (+2/0) takes more than one electron at once (negative U), and there the charge +1 lies 0.11 eV higher.", "At a charge of +2, its nearest Zn (at first 2.36 Å away) moves about 0.7 Å outwards, and its 3 nearest Y (at first 2.76 Å away) move about 0.3 Å outwards. At a charge of 0, its nearest Zn (at first 2.36 Å away) moves about 0.75 Å inwards, and its 3 nearest Y (at first 2.76 Å away) move about 0.05 Å outwards.", "These energies put the crystal 17 meV per atom above its competing phases of other formulas, which is within the functional's error, so it is taken as level with them, which narrows the chemical potentials' range or fixes them.", "At a charge of 0 the defect can capture a hole from the valence-band top, which frees 1.90 eV. The atoms then move, by 6.9 amu^½ Å in mass-weighted distance, and give 1.08 eV to phonons, so the emission peaks at 0.82 eV. Of that relaxation, 0.18 eV is the correction for the cell's size, mostly for the ions' polarisation beyond it. The motion and its forces are only those within the cell. By the forces that set off that motion, the phonons' mean energy is 21 meV, and so the Huang–Rhys factor is 51. That makes the band 0.36 eV wide at half its height in the cold, and 0.57 eV at 300 K. The two states' parabolas cross 0.16 eV up, which is the classical barrier to capture without light. Any error in HSE06's gap passes into these energies. This capture is at the level (+1/0), 1.90 eV above the valence-band top and 1.48 eV below the conduction-band bottom. That isn't among the levels above, since the state at a charge of +1 misses being stable by 0.11 eV where it comes nearest. In that state, with one unpaired electron and 57% of the atoms' spin on one Zn and two Y, its nearest Zn (at first 2.36 Å away) moves by under 0.05 Å on average, and its 3 nearest Y (at first 2.76 Å away) move about 0.15 Å outwards. Stiff modes rule the phonons' mean energy, so the Huang–Rhys factor is a lower bound. In our tests in GaN, this method's emission peaks were 0.15 to 0.9 eV too low.", "No run was made at a negative charge, since the search stops where PBEsol shows no level of the defect's own for more electrons, so such a state isn't ruled out.", "With the Fermi level less than 0.94 eV above the valence-band top its energy is below zero, so it would form until it had pushed the Fermi level back.", "HSE06 often makes so wide a gap too narrow, by a few tenths of an eV or, in the widest, by over 2 eV, so levels may lie further from one edge or both than is given, and one just inside the true gap may be missed. The edges' error also passes into the formation energies of charged states, and of those with a shallow or localised carrier.", "The remaining notes are on the crystal's structure and ground state.", "Learned potentials relaxed some other structures of this formula and put them higher, and DFT didn't calculate them, so one may still be lower."]}, "run_times": {"this_property": ["Our DFT code, r²SCAN single point (28 atoms, 18 k-points): 12 s on 4 vCPUs (AMD EPYC 9R45).", "Our DFT code, HSE06 single point (28 atoms, 18 k-points): 1.9 min on 32 vCPUs (AMD EPYC).", "Our DFT code, r²SCAN single point with band energies (28 atoms, 32 k-points, bands at 4 k-points): 35 s on 4 vCPUs (Intel Xeon 6975P-C).", "Our DFT code, r²SCAN DFPT Γ-point phonons, permittivity and Born charges with their ground state (28 atoms, 24 k-points, further k-points of its own for the field's response): 6.5 min on 16 vCPUs (AMD EPYC).", "pydefect, finite-size charge corrections, 10 runs: 2 s each on 4 vCPUs (Intel Xeon), summing to 20 s.", "Its runs, timed or not, include those on the perfect crystal, and any on an element, but not those behind its hull of competing phases."]}}